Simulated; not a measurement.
{"reaction": "SbH2Et → SbH3 + C2H4", "what": "β-Hydride elimination from Et in ethyldihydridoantimony, in the gas", "ligands": {"Et": "ethyl"}, "about": "Each species is calculated as one uncharged molecule in vacuum, in its lowest form found, whatever its form in a real solid, liquid or vapour. Molecules are chosen to fill series, and some have never been made.", "series": ["β-Hydride elimination from Et in MH2Et, in the gas", "β-Hydride elimination from X in SbH2X, in the gas"], "method": {"program": "The DFT code, in Gaussian basis sets, with all electrons and scalar relativity (X2C).", "structures": "Shapes, conformers and spins were searched with the learned potential OrbMol-v2. The lowest few of each spin were then relaxed in PBE0-D3(BJ), which also gave the harmonic vibrations. That used x2c-TZVPPall on C and H, and the energies' basis on other atoms.", "energies": "Single points on those structures, each with a search for lower electronic states, in x2c-TZVPPall (quadruple zeta from K on) with added diffuse functions, and with no counterpoise correction. Open shells are unrestricted, and so is a singlet where that lowers it. Each species has the spin that is lowest in ωB97M-V, which is the main method. ωB97M(2) is a double hybrid.", "CCSD(T)": "On restricted Hartree–Fock orbitals, in x2c-TZVPPall, plus MP2's change on going to x2c-QZVPPall with added diffuse functions. Hf to Hg instead have cc-pwCVTZ-PP and cc-pwCVQZ-PP, with core potentials. The valence is correlated, with any shells just under it, and the rest is frozen. It isn't extrapolated to a complete basis.", "thermal_terms": "An ideal gas at 1 bar, of rigid rotors with PBE0-D3(BJ)'s unscaled harmonic vibrations. The entropy of modes under about 100 cm⁻¹ is damped by Grimme's formula. Only one conformer counts, so entropies and free energies of floppy molecules are rough. All the methods share these terms, and the spin–orbit shift.", "charges_and_bond_orders": "Intrinsic charges and spin populations come from the DFT code's own form of intrinsic atomic orbitals, and bond orders are Wiberg–Mayer indices in similar orbitals.", "spin_orbit_coupling": "Its shift is that of self-consistent two-component PBE0, in a triple-zeta basis with spin–orbit core potentials on heavy atoms. A light degenerate radical has its first-order lowering instead, and a free F, Cl or Br atom has its hydride's shift plus that lowering (an atom's from the DFT code's built-in PBE atom)."}, "check_against_measurements": "This kind of step is unchecked, as the check had no such case. On 16 measured enthalpies of reductive elimination (of H2, CH4, SiH4 or a halogen, mostly from groups 13 and 14), ωB97M-V is off by a mean of 11 kJ/mol (3.7%), and passes the marks that were set beforehand.", "check_of_the_search": "Of 139 random reactions that were searched again, with 2.5 times the effort and other random starts, 0 of 263 species and 2 of 32 saddles came out over 4 kJ/mol lower. The largest fall in a barrier was 41 kJ/mol (13%). The reaction enthalpies moved by a mean of 0.1 kJ/mol (0.04%). That leaves out 1 whose repeat hadn't ended.", "products_less_reactants": {"enthalpy_at_298_K_kJ_per_mol": {"ωB97M-V": 100.8, "PBE0-D3(BJ)": 115.0, "r²SCAN-D4": 106.3, "ωB97M(2)": 104.1, "CCSD(T)": 99.9}, "agreement": "The 5 values agree on its sign. They span 15 kJ/mol, or 15% of ωB97M-V's.", "its_parts_kJ_per_mol": {"ωB97M-V electronic energy": 118.5, "spin–orbit shift": 0.1, "PBE0-D3(BJ) zero-point energy": -22.0, "heating to 298 K": 4.1}, "PBE0-D3(BJ)_entropy_at_298_K_J_per_mol_K": 137, "ωB97M-V_Gibbs_energy_at_1_bar_kJ_per_mol": {"298 K": 60, "500 K": 32, "700 K": 5}, "D3(BJ)_dispersion's_part_of_PBE0's_value_kJ_per_mol": 8.4}, "barrier": {"path": "One step, in the reactant's spin, in which a hydrogen moves from the ligand's β carbon to the centre, through a four-membered ring. No other mechanism was searched, and one may be faster.", "search": "This one came from a further search with that potential, and was refined in PBE0-D3(BJ). It was followed downhill to both sides in PBE0-D3(BJ) too.", "check_against_measurements": "This reaction counts as unchecked, as the check had too few cases like it. A check on 9 measured activation energies (of β-hydride elimination from alkyls of B, Al and Ga, and of the decay of SiH4, Si2H6 and GeH4) missed its marks, as only 5 gave a saddle in PBE0. With ωB97M-V added for such saddles, 9 of the same cases give one, and ωB97M-V is off by a mean of 10 kJ/mol (6.3%), and most on Si2H6, whose saddle lies under its products. Its changes between like molecules are 83% off, and too few are clear for a verdict.", "from_the_separate_reactants_to_the_saddle_without_tunnelling": {"enthalpy_at_298_K_kJ_per_mol": {"ωB97M-V": 258.1, "PBE0-D3(BJ)": 236.2, "r²SCAN-D4": 221.1, "ωB97M(2)": 257.8, "CCSD(T)": 239.3}, "agreement": "The 5 values agree on its sign. They span 37 kJ/mol, or 14% of ωB97M-V's.", "its_parts_kJ_per_mol": {"ωB97M-V electronic energy": 277.2, "spin–orbit shift": -0.3, "PBE0-D3(BJ) zero-point energy": -18.4, "heating to 298 K": -0.4}, "PBE0-D3(BJ)_entropy_at_298_K_J_per_mol_K": 3, "ωB97M-V_Gibbs_energy_at_1_bar_kJ_per_mol": {"298 K": 257, "500 K": 256, "700 K": 255}, "D3(BJ)_dispersion's_part_of_PBE0's_value_kJ_per_mol": -0.3}, "saddle_in_PBE0-D3(BJ)": {"imaginary_wavenumber_cm⁻¹": 1005, "breaking": [{"bond": "C–H", "length_Å": 1.362, "order": 0.47}, {"bond": "Sb–C", "length_Å": 2.902, "order": 0.55}], "forming": [{"bond": "Sb–H", "length_Å": 1.957, "order": 0.52}], "moving_hydrogen's_intrinsic_charge_e": 0.07, "centre's_intrinsic_charge_e": 0.24, "atoms_Å": "Sb 0.000 0.000 0.000; H 1.148 -1.160 0.491; H 0.392 -0.346 -1.671; C -0.732 -0.808 2.712; C 0.220 0.191 2.887; H -0.436 -1.833 2.918; H -0.982 -0.975 1.384; H -1.761 -0.574 2.975; H -0.067 1.226 3.015; H 1.271 -0.042 2.986"}}, "rates": {"method": "Transition-state theory for this one path, with no tunnelling or recrossing. It's capped where the step or its reverse would outrun the collisions of hard spheres 5 Å across. It's the forward rate alone, in the high-pressure limit, so a small molecule at a reactor's pressure can be far slower, and a surface far faster. The rates aren't checked against measurements, and an error of 10 kJ/mol changes one 8-fold at 300 °C. The methods share their entropies, whose error can be tenfold too, and isn't in the spread.", "200 °C": {"log10_of_the_rate_per_s": {"ωB97M-V": -15.3, "PBE0-D3(BJ)": -12.9, "r²SCAN-D4": -11.2, "ωB97M(2)": -15.3, "CCSD(T)": -13.2}, "spread_across_methods_in_powers_of_ten": 4.1, "in_ωB97M-V": {"set_by": "the saddle", "ΔH_kJ_per_mol": 258, "log10_of_the_prefactor_of_exp(−ΔH/RT)_per_s": 13.2}}, "300 °C": {"log10_of_the_rate_per_s": {"ωB97M-V": -10.2, "PBE0-D3(BJ)": -8.2, "r²SCAN-D4": -6.9, "ωB97M(2)": -10.2, "CCSD(T)": -8.5}, "spread_across_methods_in_powers_of_ten": 3.4, "in_ωB97M-V": {"set_by": "the saddle", "ΔH_kJ_per_mol": 259, "log10_of_the_prefactor_of_exp(−ΔH/RT)_per_s": 13.3}}, "400 °C": {"log10_of_the_rate_per_s": {"ωB97M-V": -6.7, "PBE0-D3(BJ)": -5.0, "r²SCAN-D4": -3.8, "ωB97M(2)": -6.6, "CCSD(T)": -5.2}, "spread_across_methods_in_powers_of_ten": 2.9, "in_ωB97M-V": {"set_by": "the saddle", "ΔH_kJ_per_mol": 259, "log10_of_the_prefactor_of_exp(−ΔH/RT)_per_s": 13.4}}}, "species": [{"species": "SbH2Et", "name": "ethyldihydridoantimony", "formula": "C2H7Sb", "spin": "singlet", "starts_relaxed": {"by the learned potential": 24, "by DFT, until clearly higher": 2}, "in_PBE0-D3(BJ)": {"bonds_to_the_centre": [{"ligand": "H", "count": 2, "distances_Å": {"Sb–H": 1.712}, "bond_order": 0.97, "relaxed_force_constant_N_per_m": 223, "ligand's_intrinsic_charge_e": -0.11}, {"ligand": "Et", "count": 1, "distances_Å": {"Sb–C": 2.169}, "bond_order": 0.96, "relaxed_force_constant_N_per_m": 195, "ligand's_intrinsic_charge_e": -0.19}], "angles_degrees": {"C–Sb–H": [94], "H–Sb–H": [91]}, "centre's_charge_e": {"intrinsic": 0.4, "Bader": 0.98}, "dipole_moment_D": 0.93, "highest_filled_level_eV": -6.9, "orbital_gap_eV": 6.4, "zero_point_energy_kJ_per_mol": 206.3, "entropy_at_298_K_J_per_mol_K": 315, "strongest_harmonic_infrared_bands_[cm⁻¹,km/mol]": [[640, 29], [830, 32], [1946, 336], [3034, 42], [3103, 24]], "atoms_Å": "Sb 0.000 0.000 0.000; H 0.227 -1.697 0.000; H -1.416 -0.157 -0.950; C -2.169 -1.062 1.994; C -1.089 -0.004 1.876; H -1.754 -2.066 1.891; H -2.928 -0.943 1.218; H -2.672 -1.008 2.964; H -1.501 1.002 1.981; H -0.332 -0.116 2.655"}}, {"species": "SbH3", "name": "antimony trihydride", "formula": "H3Sb", "spin": "singlet", "starts_relaxed": {"by the learned potential": 16, "by DFT, until clearly higher": 3}, "in_PBE0-D3(BJ)": {"bonds_to_the_centre": [{"ligand": "H", "count": 3, "distances_Å": {"Sb–H": 1.708}, "bond_order": 0.99, "relaxed_force_constant_N_per_m": 228, "ligand's_intrinsic_charge_e": -0.09}], "angles_degrees": {"H–Sb–H": [92]}, "centre's_charge_e": {"intrinsic": 0.26, "Bader": 0.97}, "dipole_moment_D": 0.26, "highest_filled_level_eV": -7.52, "orbital_gap_eV": 7.17, "zero_point_energy_kJ_per_mol": 50.2, "entropy_at_298_K_J_per_mol_K": 233, "strongest_harmonic_infrared_bands_[cm⁻¹,km/mol]": [[799, 57], [842, 38], [1971, 459]], "atoms_Å": "Sb 0.000 0.000 0.000; H 1.153 -0.791 -0.980; H -1.027 0.261 -1.340; H -0.774 -1.479 0.363"}}, {"species": "C2H4", "name": "ethylene", "formula": "C2H4", "smiles": "C=C", "spin": "singlet"}], "run_times": ["search over shapes, conformers and spins, with the learned potential OrbMol-v2, 3 runs (4 to 10 atoms): 14 to 30 s each on 4 vCPUs (AMD EPYC).", "PBE0-D3(BJ) relaxations and vibrations, in the DFT code, 3 runs (4 to 10 atoms): 10 to 129 s each on 4 vCPUs (AMD EPYC).", "single points in four functionals, with PBE0's charges and bond orders, in the DFT code, 4 runs (4 to 10 atoms): 17 to 81 s each on 4 vCPUs (AMD EPYC).", "PBE0 single points without and with spin–orbit coupling, in the DFT code, 4 runs (4 to 10 atoms): 3 to 8 s each on 4 vCPUs (AMD EPYC).", "CCSD(T) in a triple-zeta basis, and MP2 in a quadruple-zeta one, in the DFT code, 2 runs (10 atoms): 32 to 82 s each on 8 vCPUs (AMD EPYC, Intel Xeon).", "CCSD(T) in a triple-zeta basis, and MP2 in a quadruple-zeta one, in the DFT code, 2 runs (4 to 6 atoms): 5 to 7 s each on 4 vCPUs (AMD EPYC).", "search for the saddle point, with the learned potential OrbMol-v2, 2 runs (10 atoms): 166 to 239 s each on 4 vCPUs (AMD EPYC).", "PBE0-D3(BJ) saddle search and vibrations, in the DFT code (10 atoms): 161 s on 4 vCPUs (AMD EPYC)."]}